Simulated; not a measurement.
{"formula": "C18H20Au2N8", "space_group": "P-1", "property": "Bader charges", "method": {"name": "r²SCAN+rVV10, with Bader's analysis of the density", "program": "our DFT code", "known_error": "In our tests on over 100 crystals, our DFT code's and VASP's mean charges of an element differed by 0.01 e in the median, and by about 0.3 e at most, in perchlorates, where our DFT code's match a calculation with all the electrons."}, "notes": ["Sites are numbered by element in the order of the structure's list, and are given only where an element's atoms differ by 0.05 e or more.", "A Bader charge is not an oxidation state: in a salt it's usually smaller, and in an alloy it also counts how the atoms share the space.", "Our own script averages the atoms' charges, and gives any maximum of the density on a bond between two like atoms of a non-metal or metalloid to those atoms.", "The values leave out spin–orbit coupling.", "The remaining notes are on the crystal's structure and ground state.", "In a crystal of molecules, the gap in r²SCAN+rVV10 was typically 35 to 45% narrower than by G₀W₀ in our tests."], "caution": "The crystal's structure or ground state is in some doubt; see the notes after the results.", "values": {"mean_charges_e": {"Au": 0.3, "C": 0.41, "N": -1.37, "H": 0.15}, "charges_of_unlike_sites_e": {"C1": -0.01, "C2": 0.86, "C3": -0.02, "C4": -0.01, "C5": 0.34, "C6": 0.02, "C7": 0.86, "C8": 1.28, "C9": 0.34, "N1": -1.42, "N2": -1.32, "N3": -1.43, "N4": -1.33, "H1": 0.1, "H2": 0.04, "H3": 0.52, "H4": 0.06, "H5": 0.09, "H6": 0.06, "H7": 0.05, "H8": 0.52, "H9": 0.06, "H10": 0.04}, "mean_basin_volumes_Å3": {"Au": 28.8, "C": 9.4, "N": 16.9, "H": 5.3}}, "structure": {"cell": {"a": 6.813, "b": 6.831, "c": 10.79, "alpha": 93.93, "beta": 96.33, "gamma": 70.02}, "sites": [["Au", "2i", 0.2788, 0.0607, 0.4177], ["C", "2i", 0.045, 0.6458, 0.0851], ["C", "2i", 0.1088, 0.2045, 0.5552], ["C", "2i", 0.1438, 0.2995, 0.9888], ["C", "2i", 0.1893, 0.4448, 0.074], ["C", "2i", 0.2367, 0.8042, 0.8253], ["C", "2i", 0.2258, 0.6295, 0.7329], ["C", "2i", 0.3941, 0.9353, 0.2598], ["C", "2i", 0.3911, 0.3856, 0.1514], ["C", "2i", 0.5929, 0.4246, 0.3474], ["N", "2i", -0.0155, 0.2951, 0.6229], ["N", "2i", 0.3968, 0.4532, 0.2686], ["N", "2i", 0.4373, 0.8686, 0.1606], ["N", "2i", 0.439, 0.7349, 0.8993], ["H", "2i", 0.0826, 0.7587, 0.1498], ["H", "2i", 0.1142, 0.8421, 0.8889], ["H", "2i", 0.2579, 0.5407, 0.3038], ["H", "2i", 0.0782, 0.6763, 0.6738], ["H", "2i", 0.2553, 0.1433, 0.9826], ["H", "2i", 0.2208, 0.9453, 0.7766], ["H", "2i", 0.2348, 0.4926, 0.783], ["H", "2i", 0.4498, 0.7745, 0.9927], ["H", "2i", 0.5764, 0.57, 0.4011], ["H", "2i", 0.6167, 0.3011, 0.4132]], "relaxed_in": "r²SCAN+rVV10", "starting_structure": "a measured one from the Crystallography Open Database"}, "ground_state": {"method": "r²SCAN+rVV10", "program": "our DFT code", "energy_above_hull_meV_per_atom": 196, "magnetic_order": "none"}, "notes_on_the_results": {"notes": ["The remaining notes are on the crystal's structure and ground state.", "The crystal's relaxation moved far from the starting structure.", "Its volume ends 9% smaller and its cell's b ends 7% shorter than in the measured structure from which it began. The calculation leaves out thermal and zero-point expansion."]}, "run_times": {"this_property": ["Our DFT code, r²SCAN+rVV10 single point with Bader charges (48 atoms, 90 k-points): 26 s on 16 vCPUs (Intel Xeon)."]}}